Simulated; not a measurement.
{"formula": "Ba3(BO3)P", "space_group": "P6_3/mmc", "property": "lattice thermal conductivity", "of": {"temperature_K": 300}, "method": {"name": "the phonons' Boltzmann equation with three-phonon, four-phonon and isotope scattering, and wave-like tunnelling between branches, on forces from r²SCAN", "program": "The DFT code, phono3py 4.13 and FourPhonon 1.3, with our own scripts for the force constants", "known_error": "In our test of r²SCAN near 300 K on 7 crystals with such strongly damped phonons, it was typically a factor of 1.4 from the measured value, and mostly too low."}, "notes": ["The conductivity is a mean over directions, for the perfect lattice as it is at 0 K, whether or not that survives to this temperature.", "The force constants were fitted to the forces in 54 randomly displaced supercells, with Born charges found by perturbation theory with r²SCAN.", "The strongest bonds set the cubic forces' share, which says little of a loosely held atom.", "The carriers' medians are weighted by the heat that each mode carries, and that of the free path needn't be the product of the other two. These medians follow whichever modes still carry the heat, so more scattering can raise them.", "Branches are counted from the lowest at each wavevector.", "The phonons' mesh has 405 wavevectors, and a listed mode's share of the heat is that of all its equivalent wavevectors together. The modes nearest Γ also stand for the longer waves that the mesh misses, so their shares, and those of the lowest frequencies, depend on the mesh.", "Tunnelling between branches is in the conductivity, and is left out of the shares of the heat and of the medians.", "The grains' walls are taken to scatter every phonon. The values by axis within one grain have the bulk crystal's tunnelling.", "An element's sites are numbered in the order in which the structure lists them.", "Wavevectors q are in the reciprocal axes of the conventional cell.", "The remaining notes are on the crystal's structure and ground state.", "The gap in r²SCAN is typically 20 to 30% too narrow, by our tests."], "caution": "Some of these results are doubtful; see the notes after them.", "structure": {"cell": {"a": 5.515, "c": 13.615}, "sites": [["Ba", "2b", 0, 0, 0.25], ["Ba", "4f", "1/3", "2/3", 0.5989], ["B", "2c", "1/3", "2/3", 0.25], ["P", "2a", 0, 0, 0], ["O", "6h", 0.4785, 0.957, 0.25]], "relaxed_in": "r²SCAN", "starting_structure": "a measured one from the Crystallography Open Database"}, "values": {"conductivity_W_per_m_K": 1.7, "conductivity_by_axis_W_per_m_K": {"a": 1.9, "b": 1.9, "c": 1.5}, "isotopically_pure_conductivity_W_per_m_K": 1.8, "conductivity_in_100_nm_grains_W_per_m_K": 1.2, "conductivity_by_axis_within_one_100_nm_grain_W_per_m_K": {"a": 1.4, "b": 1.4, "c": 0.99}, "frequency_below_which_heat_is_carried_in_100_nm_grains_cm-1": {"50%": 48, "90%": 233}, "percent_of_heat_by_the_lowest_three_branches_in_100_nm_grains": 46, "lattice_thermal_diffusivity_mm2_per_s": 1.2, "isochoric_heat_capacity_MJ_per_m3_K": 1.47, "heat_carriers": {"median_free_path_nm": 32, "median_speed_km_per_s": 2.1, "median_lifetime_ps": 10, "percent_of_heat_capacity_that_carries_half_the_heat": 0.57}, "frequency_below_which_heat_is_carried_cm-1": {"50%": 38, "90%": 165}, "percent_of_heat_by_frequency_cm-1": {"0 to 25": 34, "25 to 50": 31, "50 to 75": 11, "75 to 100": 4, "100 to 125": 6, "125 to 150": 3, "150 to 175": 1, "175 to 200": 1, "200 to 225": 1, "225 to 250": 3, "over 250": 5}, "percent_of_heat_by_branch": {"1": 23, "2": 19, "3": 18, "4": 5, "5": 5, "6": 3, "7 to 48": 27}, "modes_that_carry_the_most_heat": [{"branch": 1, "at": "q = (1/9, 0, 0)", "equivalent_wavevectors": 6, "frequency_cm-1": 17, "speed_km_per_s": 2.1, "lifetime_ps": 81, "percent_of_heat": 7.9}, {"branch": 3, "at": "q = (1/9, 0, 1/5)", "equivalent_wavevectors": 12, "frequency_cm-1": 41, "speed_km_per_s": 4.0, "lifetime_ps": 10, "percent_of_heat": 5.9}, {"branch": 2, "at": "q = (1/9, 0, 1/5)", "equivalent_wavevectors": 12, "frequency_cm-1": 24, "speed_km_per_s": 2.5, "lifetime_ps": 25, "percent_of_heat": 5.5}, {"branch": 3, "at": "q = (1/9, 0, 0)", "equivalent_wavevectors": 6, "frequency_cm-1": 37, "speed_km_per_s": 4.5, "lifetime_ps": 12, "percent_of_heat": 5.5}, {"branch": 1, "at": "q = (1/9, 0, 1/5)", "equivalent_wavevectors": 12, "frequency_cm-1": 21, "speed_km_per_s": 2.0, "lifetime_ps": 33, "percent_of_heat": 4.9}, {"branch": 2, "at": "q = (1/9, 0, 0)", "equivalent_wavevectors": 6, "frequency_cm-1": 22, "speed_km_per_s": 2.6, "lifetime_ps": 30, "percent_of_heat": 4.6}, {"branch": 2, "at": "q = (0, 0, 1/5)", "equivalent_wavevectors": 2, "frequency_cm-1": 11, "speed_km_per_s": 2.3, "lifetime_ps": 160, "percent_of_heat": 3.6}, {"branch": 1, "at": "q = (0, 0, 1/5)", "equivalent_wavevectors": 2, "frequency_cm-1": 11, "speed_km_per_s": 2.3, "lifetime_ps": 160, "percent_of_heat": 3.6}], "heat_capacity_weighted_anharmonic_linewidth_percent_of_frequency": 4.1, "cubic_forces_at_classical_thermal_displacements_percent_of_harmonic": 15, "four_phonon_percent_of_heat_carrying_phonons_scattering": 10, "tunnelling_percent_of_conductivity": 9}, "ground_state": {"method": "r²SCAN", "program": "dft", "energy_above_hull_meV_per_atom": 0, "magnetic_order": "none"}, "notes_on_the_results": {"notes": ["The conductivity would be 14% higher without four-phonon scattering, and unchanged in the relaxation-time approximation.", "Our own correction for the longest sound waves, which phono3py's mesh samples poorly, gives 15% of the conductivity.", "Tunnelling isn't calculated again for the mean values without four-phonon scattering, with one isotope of each element and in grains, but is held at 0.15 W/(m K).", "By the fitted force constants, the lowest optical mode at Γ is 47 cm⁻¹, moving the atoms mostly perpendicular to c, with 86% of its kinetic energy on Ba (48% on Ba2 and 38% on Ba1) and 11% on O; and the lowest mode of the waves that double the cell, at A, is 28 cm⁻¹, moving the atoms mostly perpendicular to c, with 83% of its kinetic energy on Ba (55% on Ba2 and 28% on Ba1). Under 40 cm⁻¹ the fit can be off by tens of cm⁻¹, and can hide a weak instability.", "At 300 K its phonons are strongly damped. Heat then also shifts their frequencies, which is left out, and can change the value by a third or more.", "A separate calculation of its harmonic spectrum, by frozen waves, found no imaginary mode at its own wavevectors."]}, "run_times": {"this_property": ["Drawing of randomly displaced supercells: 1 s on 4 vCPUs (AMD EPYC).", "r²SCAN single point, 58 runs: from 8 s (64 atoms, 3 k-points) to 42 s (80 atoms, 2×2×2 k-mesh) on 16 vCPUs (AMD EPYC), summing to 18 min.", "r²SCAN DFPT permittivity and Born charges with their ground state (16 atoms, 50 k-points, further k-points of its own for the field's response): 30 s on 16 vCPUs (AMD EPYC).", "phono3py and FourPhonon, phonon Boltzmann transport with three-phonon scattering and randomly sampled four-phonon processes, after a fit of force constants to given forces (16 atoms, 405 three-phonon q-points): 1.9 min on 16 vCPUs (Intel Xeon).", "Together these used 5.3 vCPU-hours."]}}